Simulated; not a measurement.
{"material": "amorphous SiO₂/largely crystalline HfO₂ with an oxide layer of 75% Ge and 25% Pa", "family": "dipole layers between amorphous silica and largely crystalline hafnia", "design": {"dopant": "Pa", "codopant": "Ge", "share": 75}, "added_cations_1e14_per_cm2": {"Ge": 5.44, "Pa": 1.81}, "method": "Learned potentials made this structure. NEP89 quenched the two films, and PET-MAD relaxed them, and then, with every mass set to 25 u, melted the middle of the stack at 5000 K, held it at 3200 K for 4.5 ps, cooled it to 1400 K in 9 ps and then to 100 K, and relaxed it. r²SCAN at 500 eV (PAW, Γ point, dipole correction) then relaxed it for up to 12 steps, towards 0.12 eV/Å. Atoms tagged 0 stayed where the potentials put them, and those tagged 2 moved as one body. The undoped stacks' and crystalline oxides' values were calculated beforehand in the DFT code, with the same PAW files. A threshold shift is the vacuum step of a blank, which is the same stack with a layer of HfO₂, less this stack's.", "check_against_measurements": "This method missed its check: for six elements, differences between mean shifts were 0.32 V off, where 0.25 was allowed and predicting no change gives 0.44. That supports a large change's direction, and not its size. The other quantities are unchecked. No measured shift was compared for Ge. No measured shift was compared for Pa.", "limits": "There is no silicon channel, gate metal or fixed charge, and the layer was put at the interface by hand. The potentials have no explicit long-range electrostatics. PET-MAD's energies favour large dipoles more than r²SCAN's do, so it probably exaggerates differences between layers. The slab's free faces can set its gap. The melt's height is fixed by an assumed volume for each oxide, which the added thickness mostly repeats.", "note": "This is one small glass. Its step scatters from glass to glass by 0.6 to 1.2 V, depending on the layer, so only the mean of many is a prediction. A state's shares are as the DFT code divides it among the atoms, and another division would give other shares.", "zero_of_the_shifts": "The blank only adds HfO₂ to HfO₂, which should shift nothing, yet its vacuum step lies 0.26 ± 0.05 V from that of the stack with no layer, for an unknown cause. So the zero of these shifts is unsure by about that much, and those from the blank were mostly more negative than the measured ones. This layer's mean shift is negative from the blank and positive from the stack with no layer, so the calculation doesn't show which way it moves a threshold.", "threshold_shift_of_all_cells_V": {"mean": -0.126, "standard_error": 0.066, "cells": 125, "mean_from_the_stack_with_no_layer": 0.135}, "r2SCAN": {"vacuum_step_hafnia_less_silica_eV": -1.272, "slab_gap_eV": 3.014, "highest_filled_state_shares": {"O": 0.9, "Si": 0.01, "Hf": 0.02, "Ge": 0.0, "Pa": 0.07}, "lowest_empty_state_shares": {"O": 0.1, "Si": 0.0, "Hf": 0.01, "Ge": 0.0, "Pa": 0.89}, "threshold_shift_V": -0.321, "largest_force_left_eV_per_angstrom": 0.071, "dopants": {"Ge": {"effective_coordination_number": 3.98, "oxygen_bond_angstrom": 1.754, "share_of_its_oxygens_on_Si": 0.29, "share_of_its_oxygens_on_Hf": 0.43}, "Pa": {"effective_coordination_number": 5.43, "oxygen_bond_angstrom": 2.185, "share_of_its_oxygens_on_Si": 0.09, "share_of_its_oxygens_on_Hf": 0.55}}, "Si_O_Si_bridges": 43, "oxygens_on_one_Si": 11, "O_O_bonds": 0}, "structure_from_the_learned_potentials": {"cell_angstrom": [10.5, 10.5, 29.0], "elements": "O O O Si O O Si O O Si Si Si O O Si Si O Si O Si O Si Si Si O O Si O Si O O O Si Si O O Si O O Si O O Si O O O O O O O O O O Si O Si Si O O Si O O O O O O O O Si O O O O O O O Hf Hf Hf Hf Hf Hf O Hf O Hf O O O O Hf O Hf O O O Hf O O Hf O O O O O O Hf Hf O O O O Hf Hf O O O O O O O O O O Hf O O O O O Hf Hf Hf Hf O Hf O Hf O O O O O Hf Ge Ge Pa Ge O O O O O O O O O Ge Ge Ge O O O O Pa O O O O", "tags": "1001000010000011101111011111001000101000010000101111001100011000011101012112222121111112122211222211221111112121212121112122212122112222121212211111111111111111111111111", "positions_angstrom": [[9.06, 1.412, 14.886], [1.394, 6.51, 7.301], [8.62, 4.161, 5.043], [0.489, 6.532, 10.855], [8.257, 10.079, 8.583], [5.277, 7.773, 5.515], [3.845, 8.242, 6.083], [9.301, 0.424, 6.482], [5.01, 8.472, 9.915], [4.896, 7.31, 8.794], [1.675, 0.043, 8.669], [8.517, 4.153, 8.171], [9.757, 8.275, 7.215], [2.667, 0.768, 7.632], [8.215, 10.037, 10.2], [6.876, 2.354, 11.045], [5.633, 2.528, 12.114], [6.628, 7.547, 6.369], [4.317, 6.008, 9.56], [3.396, 0.876, 10.908], [4.153, 1.759, 9.777], [6.466, 5.592, 18.923], [4.367, 3.67, 6.086], [4.628, 8.595, 11.487], [9.655, 9.916, 10.975], [0.662, 7.847, 11.814], [8.395, 4.936, 11.121], [0.031, 9.926, 13.474], [2.022, 5.938, 5.918], [6.277, 7.185, 7.936], [7.54, 8.581, 10.426], [3.202, 4.806, 5.952], [3.911, 0.792, 6.621], [8.727, 9.536, 7.133], [6.42, 2.766, 9.52], [3.847, 7.892, 7.687], [10.067, 8.968, 12.246], [3.892, 2.138, 5.663], [4.679, 3.568, 7.675], [0.535, 7.675, 8.021], [0.061, 2.708, 6.212], [8.03, 3.402, 11.553], [7.195, 4.681, 5.714], [7.486, 8.92, 6.301], [1.434, 8.998, 8.265], [0.747, 5.16, 5.201], [7.034, 3.221, 15.361], [3.81, 9.864, 5.84], [10.496, 7.078, 9.418], [7.424, 0.812, 10.886], [5.811, 8.072, 15.903], [3.051, 2.008, 12.018], [7.202, 4.192, 7.252], [10.064, 4.243, 5.863], [8.292, 9.106, 15.066], [3.467, 5.909, 10.963], [5.148, 2.332, 8.604], [7.341, 6.294, 5.652], [0.371, 0.977, 8.468], [4.142, 3.146, 12.444], [2.125, 0.171, 10.206], [2.702, 7.331, 5.329], [9.688, 4.899, 7.314], [8.979, 2.593, 8.288], [5.714, 4.137, 5.236], [1.887, 5.752, 10.691], [3.99, 4.575, 11.696], [8.28, 4.957, 9.515], [9.943, 1.676, 7.336], [3.641, 7.322, 11.77], [5.21, 1.019, 7.617], [4.134, 10.129, 11.672], [10.003, 0.735, 23.957], [3.103, 9.703, 16.254], [10.162, 1.755, 20.07], [1.254, 3.129, 21.941], [3.006, 4.546, 22.422], [1.254, 1.883, 23.528], [8.26, 7.128, 23.532], [3.094, 5.477, 18.162], [6.506, 4.547, 22.421], [8.424, 2.797, 19.76], [10.07, 5.401, 16.41], [8.179, 7.95, 19.846], [3.032, 4.239, 20.359], [4.612, 7.957, 19.938], [3.111, 7.246, 16.824], [8.265, 8.377, 21.949], [6.4, 0.226, 16.601], [1.255, 5.656, 22.141], [10.006, 9.792, 22.435], [1.257, 8.378, 21.948], [1.357, 3.021, 19.798], [2.83, 6.911, 19.675], [10.01, 8.424, 23.911], [3.005, 8.426, 23.905], [8.255, 1.881, 23.527], [3.003, 3.178, 23.897], [1.628, 5.38, 14.091], [9.98, 5.516, 18.513], [10.004, 3.177, 23.902], [4.754, 0.408, 22.138], [9.954, 9.537, 20.082], [9.009, 3.651, 17.981], [6.539, 9.48, 20.297], [3.032, 9.312, 20.408], [4.693, 2.771, 19.917], [1.258, 8.214, 19.843], [4.757, 5.66, 22.134], [0.402, 7.618, 15.005], [6.503, 3.177, 23.892], [1.311, 4.531, 18.412], [3.003, 9.794, 22.431], [1.347, 8.448, 16.537], [3.01, 5.983, 23.95], [6.485, 4.365, 20.093], [8.257, 0.404, 22.142], [3.531, 1.924, 16.278], [3.326, 4.703, 16.205], [7.797, 8.952, 18.004], [3.005, 0.738, 23.953], [4.159, 3.771, 18.283], [1.253, 0.406, 22.144], [4.752, 3.134, 21.938], [6.505, 9.795, 22.43], [4.935, 1.407, 18.302], [6.507, 5.984, 23.949], [4.781, 9.198, 18.297], [8.261, 3.128, 21.94], [8.258, 5.657, 22.138], [2.994, 0.778, 17.83], [6.56, 0.245, 18.702], [4.754, 1.884, 23.522], [4.758, 7.13, 23.528], [10.006, 5.982, 23.954], [10.007, 4.544, 22.426], [6.405, 4.534, 17.54], [1.257, 7.129, 23.533], [9.982, 6.987, 20.052], [6.508, 8.426, 23.902], [2.961, 1.674, 19.81], [4.756, 8.382, 21.946], [6.503, 0.737, 23.951], [10.252, 0.386, 18.55], [4.335, 8.502, 16.719], [2.33, 3.997, 14.941], [9.178, 3.382, 15.667], [9.596, 10.282, 14.912], [8.377, 1.119, 18.36], [1.52, 9.658, 18.354], [9.961, 4.289, 20.27], [5.867, 8.343, 12.527], [6.464, 6.926, 20.221], [1.195, 1.738, 18.028], [0.869, 3.103, 15.337], [9.303, 4.922, 14.082], [8.797, 8.09, 12.783], [0.078, 5.924, 14.755], [7.136, 9.19, 16.328], [7.36, 7.694, 11.911], [8.0, 6.214, 18.563], [6.602, 1.818, 20.062], [0.724, 7.23, 17.955], [10.486, 10.073, 16.429], [5.226, 3.17, 16.436], [5.0, 6.33, 18.519], [3.814, 3.423, 14.028], [7.268, 5.965, 11.712], [9.888, 5.494, 11.442]]}, "structure_after_r2SCAN": {"cell_angstrom": [10.5, 10.5, 29.0], "elements": "O O O Si O O Si O O Si Si Si O O Si Si O Si O Si O Si Si Si O O Si O Si O O O Si Si O O Si O O Si O O Si O O O O O O O O O O Si O Si Si O O Si O O O O O O O O Si O O O O O O O Hf Hf Hf Hf Hf Hf O Hf O Hf O O O O Hf O Hf O O O Hf O O Hf O O O O O O Hf Hf O O O O Hf Hf O O O O O O O O O O Hf O O O O O Hf Hf Hf Hf O Hf O Hf O O O O O Hf Ge Ge Pa Ge O O O O O O O O O Ge Ge Ge O O O O Pa O O O O", "tags": "1001000010000011101111011111001000101000010000101111001100011000011101012112222121111112122211222211221111112121212121112122212122112222121212211111111111111111111111111", "positions_angstrom": [[9.795, 1.337, 15.183], [1.394, 6.51, 7.301], [8.62, 4.161, 5.043], [0.537, 6.482, 10.848], [8.257, 10.079, 8.583], [5.277, 7.773, 5.515], [3.845, 8.242, 6.083], [9.301, 0.424, 6.482], [5.052, 8.465, 9.914], [4.896, 7.31, 8.794], [1.675, 0.043, 8.669], [8.517, 4.153, 8.171], [9.757, 8.275, 7.215], [2.667, 0.768, 7.632], [8.301, 9.997, 10.198], [6.97, 2.309, 10.975], [5.742, 2.462, 12.036], [6.628, 7.547, 6.369], [4.345, 6.0, 9.565], [3.426, 0.87, 10.915], [4.16, 1.777, 9.782], [7.251, 5.462, 19.064], [4.367, 3.67, 6.086], [4.682, 8.58, 11.488], [9.749, 9.889, 10.971], [0.68, 7.768, 11.834], [8.439, 4.926, 11.095], [0.344, 9.877, 13.429], [2.022, 5.938, 5.918], [6.277, 7.185, 7.936], [7.64, 8.532, 10.422], [3.202, 4.806, 5.952], [3.911, 0.792, 6.621], [8.727, 9.536, 7.133], [6.467, 2.719, 9.469], [3.847, 7.892, 7.687], [10.166, 8.965, 12.264], [3.892, 2.138, 5.663], [4.679, 3.568, 7.675], [0.535, 7.675, 8.021], [0.061, 2.708, 6.212], [8.102, 3.379, 11.479], [7.195, 4.681, 5.714], [7.486, 8.92, 6.301], [1.434, 8.998, 8.265], [0.747, 5.16, 5.201], [7.695, 3.073, 15.467], [3.81, 9.864, 5.84], [10.539, 7.052, 9.422], [7.521, 0.777, 10.871], [6.587, 7.929, 16.07], [3.141, 1.997, 12.052], [7.202, 4.192, 7.252], [10.064, 4.243, 5.863], [9.085, 8.948, 15.291], [3.529, 5.874, 10.986], [5.148, 2.332, 8.604], [7.341, 6.294, 5.652], [0.371, 0.977, 8.468], [4.29, 3.097, 12.43], [2.146, 0.186, 10.202], [2.702, 7.331, 5.329], [9.688, 4.899, 7.314], [8.979, 2.593, 8.288], [5.714, 4.137, 5.236], [1.947, 5.714, 10.717], [4.075, 4.538, 11.711], [8.262, 4.989, 9.496], [9.943, 1.676, 7.336], [3.718, 7.29, 11.784], [5.21, 1.019, 7.617], [4.162, 10.108, 11.658], [10.793, 0.585, 24.106], [3.881, 9.604, 16.356], [10.956, 1.631, 20.215], [2.044, 2.978, 22.09], [3.796, 4.395, 22.571], [2.044, 1.733, 23.677], [9.049, 6.977, 23.681], [3.863, 5.413, 18.277], [7.296, 4.396, 22.57], [9.214, 2.668, 19.907], [10.762, 5.369, 16.588], [8.957, 7.81, 20.009], [3.828, 4.091, 20.521], [5.413, 7.847, 20.078], [3.891, 7.149, 16.952], [9.055, 8.227, 22.098], [7.175, 0.08, 16.76], [2.045, 5.506, 22.29], [10.796, 9.642, 22.584], [2.047, 8.227, 22.097], [2.156, 2.896, 19.943], [3.63, 6.8, 19.814], [10.8, 8.274, 24.06], [3.795, 8.276, 24.054], [9.045, 1.73, 23.676], [3.793, 3.028, 24.046], [2.277, 5.386, 14.301], [10.783, 5.416, 18.67], [10.794, 3.026, 24.051], [5.544, 0.257, 22.287], [10.762, 9.416, 20.226], [9.812, 3.53, 18.113], [7.305, 9.35, 20.434], [3.822, 9.19, 20.546], [5.485, 2.691, 20.048], [2.056, 8.105, 19.986], [5.547, 5.51, 22.282], [1.088, 7.616, 15.155], [7.293, 3.027, 24.041], [2.108, 4.437, 18.585], [3.793, 9.644, 22.58], [2.123, 8.365, 16.677], [3.8, 5.833, 24.099], [7.265, 4.243, 20.246], [9.047, 0.254, 22.291], [4.25, 1.819, 16.424], [4.056, 4.582, 16.307], [8.571, 8.822, 18.183], [3.795, 0.587, 24.102], [4.927, 3.719, 18.415], [2.043, 0.255, 22.292], [5.542, 2.983, 22.087], [7.294, 9.644, 22.579], [5.75, 1.376, 18.386], [7.297, 5.833, 24.098], [5.516, 9.12, 18.43], [9.051, 2.978, 22.089], [9.048, 5.506, 22.287], [3.792, 0.66, 17.975], [7.332, 0.145, 18.851], [5.543, 1.733, 23.671], [5.548, 6.98, 23.677], [10.796, 5.832, 24.103], [10.796, 4.393, 22.575], [7.196, 4.368, 17.703], [2.047, 6.978, 23.682], [10.778, 6.87, 20.193], [7.298, 8.275, 24.051], [3.783, 1.556, 19.94], [5.546, 8.232, 22.095], [7.292, 0.587, 24.1], [11.043, 0.278, 18.7], [5.105, 8.411, 16.839], [2.939, 3.959, 15.095], [9.814, 3.348, 15.842], [10.296, 10.194, 15.062], [9.163, 0.992, 18.524], [2.31, 9.548, 18.479], [10.741, 4.155, 20.416], [5.938, 8.354, 12.511], [7.243, 6.788, 20.378], [2.0, 1.619, 18.201], [1.487, 3.088, 15.526], [9.957, 4.898, 14.301], [8.83, 8.219, 12.851], [0.726, 5.93, 14.947], [7.905, 9.036, 16.517], [7.449, 7.708, 11.94], [8.785, 6.082, 18.731], [7.383, 1.696, 20.215], [1.539, 7.116, 18.095], [11.299, 10.001, 16.517], [5.926, 3.066, 16.572], [5.798, 6.228, 18.646], [4.217, 3.301, 14.042], [7.38, 5.969, 11.78], [9.947, 5.421, 11.411]]}, "run_times": ["melt and quench of 2 cells with the learned potential PET-MAD, 64 runs (169 atoms): 3,075 to 6,263 s each on 4 vCPUs (AMD EPYC, Intel Xeon).", "r²SCAN relaxation, 128 runs (169 atoms): 196 to 2,552 s each on 16 vCPUs (AMD EPYC, Intel Xeon).", "HSE06 single point, 4 runs (169 atoms): 433 to 587 s each on 16 vCPUs (AMD EPYC)."]}